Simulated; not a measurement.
{"series": "A film of a polar (Pca2₁) fluorite-type crystal (111), 10 cation planes thick, at the polar bulk's lattice, between Ru(0001) electrodes", "what_changes": "the film", "about": "These values are gathered from the members' own records, and the series may have further members that aren't given here. A pair of members is compared in the methods that have both. The methods disagree on it if two put it in opposite orders, each by more than any stated margin, and it's otherwise too close to tell if one is within that margin. Signs are counted likewise. A percentage is null where the mean size is within the margin. Agreement between methods doesn't show that they're right.", "quantities": [{"quantity": "the electron barrier at the top electrode, with the polarisation pointing towards it, with HSE06's band edges, in eV", "methods_and_checks": ["Each is a shorted, periodic stack at 0 K, relaxed in r²SCAN+rVV10 in VASP from one domain, with interfaces that the learned potential PET-MAD proposed. The other methods are single points on that structure. The electrodes are strained onto the film, by amounts and in cells that can differ between members. An alloy is one ordered arrangement. A stack with an electrode of pure Fe, Co or Ni has collinear spin, and any other has no spin, even if it's magnetic. A barrier is the distance from the Fermi level to the film's band edge, extrapolated to its outermost cations along the straight line of the electrostatic potential at its middle's atoms, whose slope is the field. In a polar (001) fluorite that line is fitted with a tail from each face, which falls to 31% a plane, so its field is the one that the middle would have without the faces' distortions. The values with HSE06's edges are r²SCAN+rVV10's, moved by HSE06's shift of the edge in the film's bulk, so for one bulk their changes are r²SCAN+rVV10's own. These ideal interfaces miss our marks against measured ones, which are rough, oxidised and full of defects. Our 52 barriers with HSE06's edges are a mean of 0.6 eV (28%) off, counting three that we couldn't calculate as wholly wrong, and their changes between electrodes 0.47 eV (94%), with 71% of signs right. In GaN the Fermi level always came out too near the valence band, by up to 1.2 eV. In our own tests, HSE06 in the whole stack differed from its edges alone by a mean of 0.15 eV, and by up to 0.7 (25%). An electrode twice as thick moved two stacks' barriers by up to 0.07 eV (3%), and Quantum ESPRESSO matched VASP's PBEsol barriers to a mean of 0.01 eV (under 1%). Faces of nearly the same energy can have very different barriers, and the search can miss a lower one. Between HfO₂, Hf₀.₅Zr₀.₅O₂ and ZrO₂ on one electrode, beyond the usual shift between those films, 30% of the barriers differed by over 0.25 eV (14% of their mean), and the worst by 2.5 eV, which can reverse the change on switching. So such a difference may come from the face that was found, and not from the film or electrode."], "members": [{"member": "HfO₂", "note": "Its cell has 45 Å², with an electrode strained by up to 2%.", "HSE06's edges on r²SCAN+rVV10's line-up": 2.79}, {"member": "Hf₀.₅Zr₀.₅O₂", "note": "Its cell has 45 Å², with an electrode strained by up to 3%.", "HSE06's edges on r²SCAN+rVV10's line-up": 2.48}, {"member": "ZrO₂", "note": "Its cell has 46 Å², with an electrode strained by up to 3%.", "HSE06's edges on r²SCAN+rVV10's line-up": 2.29}]}, {"quantity": "the electron barrier at the top electrode, with the polarisation pointing towards it, in eV", "methods_and_checks": ["Each is a shorted, periodic stack at 0 K, relaxed in r²SCAN+rVV10 in VASP from one domain, with interfaces that the learned potential PET-MAD proposed. The other methods are single points on that structure. The electrodes are strained onto the film, by amounts and in cells that can differ between members. An alloy is one ordered arrangement. A stack with an electrode of pure Fe, Co or Ni has collinear spin, and any other has no spin, even if it's magnetic. A barrier is the distance from the Fermi level to the film's band edge, extrapolated to its outermost cations along the straight line of the electrostatic potential at its middle's atoms, whose slope is the field. In a polar (001) fluorite that line is fitted with a tail from each face, which falls to 31% a plane, so its field is the one that the middle would have without the faces' distortions. These ideal interfaces miss our marks against measured ones, which are rough, oxidised and full of defects. Our 52 barriers with HSE06's edges are a mean of 0.6 eV (28%) off, counting three that we couldn't calculate as wholly wrong, and their changes between electrodes 0.47 eV (94%), with 71% of signs right. In GaN the Fermi level always came out too near the valence band, by up to 1.2 eV. In our own tests, HSE06 in the whole stack differed from its edges alone by a mean of 0.15 eV, and by up to 0.7 (25%). An electrode twice as thick moved two stacks' barriers by up to 0.07 eV (3%), and Quantum ESPRESSO matched VASP's PBEsol barriers to a mean of 0.01 eV (under 1%). Faces of nearly the same energy can have very different barriers, and the search can miss a lower one. Between HfO₂, Hf₀.₅Zr₀.₅O₂ and ZrO₂ on one electrode, beyond the usual shift between those films, 30% of the barriers differed by over 0.25 eV (14% of their mean), and the worst by 2.5 eV, which can reverse the change on switching. So such a difference may come from the face that was found, and not from the film or electrode."], "members": [{"member": "HfO₂", "note": "Its cell has 45 Å², with an electrode strained by up to 2%.", "r²SCAN+rVV10": 2.36, "PBEsol": 2.05, "LDA": 1.96, "RPBE": 2.18}, {"member": "Hf₀.₅Zr₀.₅O₂", "note": "Its cell has 45 Å², with an electrode strained by up to 3%.", "r²SCAN+rVV10": 2.06, "PBEsol": 1.75, "LDA": 1.72, "RPBE": 1.84, "TASK": 2.44}, {"member": "ZrO₂", "note": "Its cell has 46 Å², with an electrode strained by up to 3%.", "r²SCAN+rVV10": 1.89, "PBEsol": 1.6, "LDA": 1.56, "RPBE": 1.66, "TASK": 2.23}], "agreement": {"margin": 0.05, "all methods": {"on_each_member's_sign": {"agree": 3, "disagree": 0}, "on_each_pair's_order": {"agree": 3, "disagree": 0}}, "PBEsol against r²SCAN+rVV10": {"on_each_member's_sign": {"agree": 3, "disagree": 0}, "on_each_pair's_order": {"agree": 3, "disagree": 0}, "mean_difference": -0.303, "mean_absolute_difference_as_percent_of_the_mean_size": 14.4, "mean_absolute_difference_in_changes_between_members_as_percent_of_their_mean_size": 4.3}, "LDA against r²SCAN+rVV10": {"on_each_member's_sign": {"agree": 3, "disagree": 0}, "on_each_pair's_order": {"agree": 3, "disagree": 0}, "mean_difference": -0.357, "mean_absolute_difference_as_percent_of_the_mean_size": 17.0, "mean_absolute_difference_in_changes_between_members_as_percent_of_their_mean_size": 14.9}, "RPBE against r²SCAN+rVV10": {"on_each_member's_sign": {"agree": 3, "disagree": 0}, "on_each_pair's_order": {"agree": 3, "disagree": 0}, "mean_difference": -0.21, "mean_absolute_difference_as_percent_of_the_mean_size": 10.0, "mean_absolute_difference_in_changes_between_members_as_percent_of_their_mean_size": 10.6}, "TASK against r²SCAN+rVV10": {"on_each_member's_sign": {"agree": 2, "disagree": 0}, "on_each_pair's_order": {"agree": 1, "disagree": 0}, "mean_difference": 0.36, "mean_absolute_difference_as_percent_of_the_mean_size": 18.2, "mean_absolute_difference_in_changes_between_members_as_percent_of_their_mean_size": 23.5}}}, {"quantity": "the electron barrier at the top electrode, with the polarisation pointing away from it, with HSE06's band edges, in eV", "methods_and_checks": ["Each is a shorted, periodic stack at 0 K, relaxed in r²SCAN+rVV10 in VASP from one domain, with interfaces that the learned potential PET-MAD proposed. The other methods are single points on that structure. The electrodes are strained onto the film, by amounts and in cells that can differ between members. An alloy is one ordered arrangement. A stack with an electrode of pure Fe, Co or Ni has collinear spin, and any other has no spin, even if it's magnetic. A barrier is the distance from the Fermi level to the film's band edge, extrapolated to its outermost cations along the straight line of the electrostatic potential at its middle's atoms, whose slope is the field. In a polar (001) fluorite that line is fitted with a tail from each face, which falls to 31% a plane, so its field is the one that the middle would have without the faces' distortions. The values with HSE06's edges are r²SCAN+rVV10's, moved by HSE06's shift of the edge in the film's bulk, so for one bulk their changes are r²SCAN+rVV10's own. These ideal interfaces miss our marks against measured ones, which are rough, oxidised and full of defects. Our 52 barriers with HSE06's edges are a mean of 0.6 eV (28%) off, counting three that we couldn't calculate as wholly wrong, and their changes between electrodes 0.47 eV (94%), with 71% of signs right. In GaN the Fermi level always came out too near the valence band, by up to 1.2 eV. In our own tests, HSE06 in the whole stack differed from its edges alone by a mean of 0.15 eV, and by up to 0.7 (25%). An electrode twice as thick moved two stacks' barriers by up to 0.07 eV (3%), and Quantum ESPRESSO matched VASP's PBEsol barriers to a mean of 0.01 eV (under 1%). Faces of nearly the same energy can have very different barriers, and the search can miss a lower one. Between HfO₂, Hf₀.₅Zr₀.₅O₂ and ZrO₂ on one electrode, beyond the usual shift between those films, 30% of the barriers differed by over 0.25 eV (14% of their mean), and the worst by 2.5 eV, which can reverse the change on switching. So such a difference may come from the face that was found, and not from the film or electrode."], "members": [{"member": "HfO₂", "note": "Its cell has 45 Å², with an electrode strained by up to 2%.", "HSE06's edges on r²SCAN+rVV10's line-up": 2.48}, {"member": "Hf₀.₅Zr₀.₅O₂", "note": "Its cell has 45 Å², with an electrode strained by up to 3%.", "HSE06's edges on r²SCAN+rVV10's line-up": 2.25}, {"member": "ZrO₂", "note": "Its cell has 46 Å², with an electrode strained by up to 3%.", "HSE06's edges on r²SCAN+rVV10's line-up": 2.04}]}, {"quantity": "the electron barrier at the top electrode, with the polarisation pointing away from it, in eV", "methods_and_checks": ["Each is a shorted, periodic stack at 0 K, relaxed in r²SCAN+rVV10 in VASP from one domain, with interfaces that the learned potential PET-MAD proposed. The other methods are single points on that structure. The electrodes are strained onto the film, by amounts and in cells that can differ between members. An alloy is one ordered arrangement. A stack with an electrode of pure Fe, Co or Ni has collinear spin, and any other has no spin, even if it's magnetic. A barrier is the distance from the Fermi level to the film's band edge, extrapolated to its outermost cations along the straight line of the electrostatic potential at its middle's atoms, whose slope is the field. In a polar (001) fluorite that line is fitted with a tail from each face, which falls to 31% a plane, so its field is the one that the middle would have without the faces' distortions. These ideal interfaces miss our marks against measured ones, which are rough, oxidised and full of defects. Our 52 barriers with HSE06's edges are a mean of 0.6 eV (28%) off, counting three that we couldn't calculate as wholly wrong, and their changes between electrodes 0.47 eV (94%), with 71% of signs right. In GaN the Fermi level always came out too near the valence band, by up to 1.2 eV. In our own tests, HSE06 in the whole stack differed from its edges alone by a mean of 0.15 eV, and by up to 0.7 (25%). An electrode twice as thick moved two stacks' barriers by up to 0.07 eV (3%), and Quantum ESPRESSO matched VASP's PBEsol barriers to a mean of 0.01 eV (under 1%). Faces of nearly the same energy can have very different barriers, and the search can miss a lower one. Between HfO₂, Hf₀.₅Zr₀.₅O₂ and ZrO₂ on one electrode, beyond the usual shift between those films, 30% of the barriers differed by over 0.25 eV (14% of their mean), and the worst by 2.5 eV, which can reverse the change on switching. So such a difference may come from the face that was found, and not from the film or electrode."], "members": [{"member": "HfO₂", "note": "Its cell has 45 Å², with an electrode strained by up to 2%.", "r²SCAN+rVV10": 2.06, "PBEsol": 1.79, "LDA": 1.73, "RPBE": 1.93}, {"member": "Hf₀.₅Zr₀.₅O₂", "note": "Its cell has 45 Å², with an electrode strained by up to 3%.", "r²SCAN+rVV10": 1.82, "PBEsol": 1.54, "LDA": 1.52, "RPBE": 1.63, "TASK": 2.19}, {"member": "ZrO₂", "note": "Its cell has 46 Å², with an electrode strained by up to 3%.", "r²SCAN+rVV10": 1.63, "PBEsol": 1.38, "LDA": 1.34, "RPBE": 1.44, "TASK": 1.96}], "agreement": {"margin": 0.05, "all methods": {"on_each_member's_sign": {"agree": 3, "disagree": 0}, "on_each_pair's_order": {"agree": 3, "disagree": 0}}, "PBEsol against r²SCAN+rVV10": {"on_each_member's_sign": {"agree": 3, "disagree": 0}, "on_each_pair's_order": {"agree": 3, "disagree": 0}, "mean_difference": -0.267, "mean_absolute_difference_as_percent_of_the_mean_size": 14.5, "mean_absolute_difference_in_changes_between_members_as_percent_of_their_mean_size": 7.0}, "LDA against r²SCAN+rVV10": {"on_each_member's_sign": {"agree": 3, "disagree": 0}, "on_each_pair's_order": {"agree": 3, "disagree": 0}, "mean_difference": -0.307, "mean_absolute_difference_as_percent_of_the_mean_size": 16.7, "mean_absolute_difference_in_changes_between_members_as_percent_of_their_mean_size": 9.3}, "RPBE against r²SCAN+rVV10": {"on_each_member's_sign": {"agree": 3, "disagree": 0}, "on_each_pair's_order": {"agree": 3, "disagree": 0}, "mean_difference": -0.17, "mean_absolute_difference_as_percent_of_the_mean_size": 9.3, "mean_absolute_difference_in_changes_between_members_as_percent_of_their_mean_size": 14.0}, "TASK against r²SCAN+rVV10": {"on_each_member's_sign": {"agree": 2, "disagree": 0}, "on_each_pair's_order": {"agree": 1, "disagree": 0}, "mean_difference": 0.35, "mean_absolute_difference_as_percent_of_the_mean_size": 20.3, "mean_absolute_difference_in_changes_between_members_as_percent_of_their_mean_size": 21.1}}}, {"quantity": "the upward polarisation in the film's middle, as a share of the bulk's at the same strain, after relaxing from the upward state", "methods_and_checks": ["Each is a shorted, periodic stack at 0 K, relaxed in r²SCAN+rVV10 in VASP from one domain, with interfaces that the learned potential PET-MAD proposed. The other methods are single points on that structure. The electrodes are strained onto the film, by amounts and in cells that can differ between members. An alloy is one ordered arrangement. A stack with an electrode of pure Fe, Co or Ni has collinear spin, and any other has no spin, even if it's magnetic. The barriers' changes on switching also miss our mark. Eight are a mean of 0.7 eV (130%) from measured ones, which is worse than guessing no change. SrRuO₃'s screening length on BaTiO₃ is 2.1 and 3.4 times two measured ones. An electrode twice as thick moved two stacks' changes by 0.05 eV (14 and 10%). Faces of nearly the same energy can have very different barriers, and the search can miss a lower one. Between HfO₂, Hf₀.₅Zr₀.₅O₂ and ZrO₂ on one electrode, beyond the usual shift between those films, 30% of the barriers differed by over 0.25 eV (14% of their mean), and the worst by 2.5 eV, which can reverse the change on switching. So such a difference may come from the face that was found, and not from the film or electrode."], "members": [{"member": "HfO₂", "note": "Its cell has 45 Å², with an electrode strained by up to 2%.", "r²SCAN+rVV10": 1.05}, {"member": "Hf₀.₅Zr₀.₅O₂", "note": "Its cell has 45 Å², with an electrode strained by up to 3%.", "r²SCAN+rVV10": 1.05}, {"member": "ZrO₂", "note": "Its cell has 46 Å², with an electrode strained by up to 3%.", "r²SCAN+rVV10": 1.07}]}, {"quantity": "the top electrode's electron barrier with the polarisation pointing away from it, less that with it pointing towards it, in eV", "methods_and_checks": ["Each is a shorted, periodic stack at 0 K, relaxed in r²SCAN+rVV10 in VASP from one domain, with interfaces that the learned potential PET-MAD proposed. The other methods are single points on that structure. The electrodes are strained onto the film, by amounts and in cells that can differ between members. An alloy is one ordered arrangement. A stack with an electrode of pure Fe, Co or Ni has collinear spin, and any other has no spin, even if it's magnetic. A barrier is the distance from the Fermi level to the film's band edge, extrapolated to its outermost cations along the straight line of the electrostatic potential at its middle's atoms, whose slope is the field. In a polar (001) fluorite that line is fitted with a tail from each face, which falls to 31% a plane, so its field is the one that the middle would have without the faces' distortions. A cubic electrode on a perovskite starts from one registry in both polarities, and otherwise each polarity has its own lowest interfaces. A change in their bonding can outweigh the imperfect screening, and reverse the sign. The barriers' changes on switching also miss our mark. Eight are a mean of 0.7 eV (130%) from measured ones, which is worse than guessing no change. SrRuO₃'s screening length on BaTiO₃ is 2.1 and 3.4 times two measured ones. An electrode twice as thick moved two stacks' changes by 0.05 eV (14 and 10%). Faces of nearly the same energy can have very different barriers, and the search can miss a lower one. Between HfO₂, Hf₀.₅Zr₀.₅O₂ and ZrO₂ on one electrode, beyond the usual shift between those films, 30% of the barriers differed by over 0.25 eV (14% of their mean), and the worst by 2.5 eV, which can reverse the change on switching. So such a difference may come from the face that was found, and not from the film or electrode."], "members": [{"member": "HfO₂", "note": "Its cell has 45 Å², with an electrode strained by up to 2%.", "r²SCAN+rVV10": -0.3, "PBEsol": -0.26, "LDA": -0.24, "RPBE": -0.25}, {"member": "Hf₀.₅Zr₀.₅O₂", "note": "Its cell has 45 Å², with an electrode strained by up to 3%.", "r²SCAN+rVV10": -0.24, "PBEsol": -0.2, "LDA": -0.21, "RPBE": -0.21, "TASK": -0.25}, {"member": "ZrO₂", "note": "Its cell has 46 Å², with an electrode strained by up to 3%.", "r²SCAN+rVV10": -0.25, "PBEsol": -0.22, "LDA": -0.22, "RPBE": -0.22, "TASK": -0.27}], "agreement": {"margin": 0.05, "all methods": {"on_each_member's_sign": {"agree": 3, "disagree": 0}, "on_each_pair's_order": {"agree": 0, "disagree": 0, "too_close_to_tell": 3}}, "PBEsol against r²SCAN+rVV10": {"on_each_member's_sign": {"agree": 3, "disagree": 0}, "on_each_pair's_order": {"agree": 1, "disagree": 0, "too_close_to_tell": 2}, "mean_difference": 0.0367, "mean_absolute_difference_as_percent_of_the_mean_size": 13.9, "mean_absolute_difference_in_changes_between_members_as_percent_of_their_mean_size": null}, "LDA against r²SCAN+rVV10": {"on_each_member's_sign": {"agree": 3, "disagree": 0}, "on_each_pair's_order": {"agree": 0, "disagree": 0, "too_close_to_tell": 3}, "mean_difference": 0.04, "mean_absolute_difference_as_percent_of_the_mean_size": 15.2, "mean_absolute_difference_in_changes_between_members_as_percent_of_their_mean_size": null}, "RPBE against r²SCAN+rVV10": {"on_each_member's_sign": {"agree": 3, "disagree": 0}, "on_each_pair's_order": {"agree": 0, "disagree": 0, "too_close_to_tell": 3}, "mean_difference": 0.0367, "mean_absolute_difference_as_percent_of_the_mean_size": 13.9, "mean_absolute_difference_in_changes_between_members_as_percent_of_their_mean_size": null}, "TASK against r²SCAN+rVV10": {"on_each_member's_sign": {"agree": 2, "disagree": 0}, "on_each_pair's_order": {"agree": 0, "disagree": 0, "too_close_to_tell": 1}, "mean_difference": -0.015, "mean_absolute_difference_as_percent_of_the_mean_size": 6.1, "mean_absolute_difference_in_changes_between_members_as_percent_of_their_mean_size": null}}}, {"quantity": "the top electrode's effective screening length, in Å", "methods_and_checks": ["Each is a shorted, periodic stack at 0 K, relaxed in r²SCAN+rVV10 in VASP from one domain, with interfaces that the learned potential PET-MAD proposed. The other methods are single points on that structure. The electrodes are strained onto the film, by amounts and in cells that can differ between members. An alloy is one ordered arrangement. A stack with an electrode of pure Fe, Co or Ni has collinear spin, and any other has no spin, even if it's magnetic. A barrier is the distance from the Fermi level to the film's band edge, extrapolated to its outermost cations along the straight line of the electrostatic potential at its middle's atoms, whose slope is the field. In a polar (001) fluorite that line is fitted with a tail from each face, which falls to 31% a plane, so its field is the one that the middle would have without the faces' distortions. The effective screening length is ε₀ times the barrier's change on switching, over the displacement field's. A cubic electrode on a perovskite starts from one registry in both polarities, and otherwise each polarity has its own lowest interfaces. A change in their bonding can outweigh the imperfect screening, and reverse the sign. The barriers' changes on switching also miss our mark. Eight are a mean of 0.7 eV (130%) from measured ones, which is worse than guessing no change. SrRuO₃'s screening length on BaTiO₃ is 2.1 and 3.4 times two measured ones. An electrode twice as thick moved two stacks' changes by 0.05 eV (14 and 10%). Faces of nearly the same energy can have very different barriers, and the search can miss a lower one. Between HfO₂, Hf₀.₅Zr₀.₅O₂ and ZrO₂ on one electrode, beyond the usual shift between those films, 30% of the barriers differed by over 0.25 eV (14% of their mean), and the worst by 2.5 eV, which can reverse the change on switching. So such a difference may come from the face that was found, and not from the film or electrode."], "members": [{"member": "HfO₂", "note": "Its cell has 45 Å², with an electrode strained by up to 2%.", "r²SCAN+rVV10": -0.039}, {"member": "Hf₀.₅Zr₀.₅O₂", "note": "Its cell has 45 Å², with an electrode strained by up to 3%.", "r²SCAN+rVV10": -0.031}, {"member": "ZrO₂", "note": "Its cell has 46 Å², with an electrode strained by up to 3%.", "r²SCAN+rVV10": -0.032}]}, {"quantity": "the field along the polarisation, in MV/cm", "methods_and_checks": ["Each is a shorted, periodic stack at 0 K, relaxed in r²SCAN+rVV10 in VASP from one domain, with interfaces that the learned potential PET-MAD proposed. The other methods are single points on that structure. The electrodes are strained onto the film, by amounts and in cells that can differ between members. An alloy is one ordered arrangement. A stack with an electrode of pure Fe, Co or Ni has collinear spin, and any other has no spin, even if it's magnetic. A barrier is the distance from the Fermi level to the film's band edge, extrapolated to its outermost cations along the straight line of the electrostatic potential at its middle's atoms, whose slope is the field. In a polar (001) fluorite that line is fitted with a tail from each face, which falls to 31% a plane, so its field is the one that the middle would have without the faces' distortions. A cubic electrode on a perovskite starts from one registry in both polarities, and otherwise each polarity has its own lowest interfaces. A change in their bonding can outweigh the imperfect screening, and reverse the sign. The barriers' changes on switching also miss our mark. Eight are a mean of 0.7 eV (130%) from measured ones, which is worse than guessing no change. SrRuO₃'s screening length on BaTiO₃ is 2.1 and 3.4 times two measured ones. An electrode twice as thick moved two stacks' changes by 0.05 eV (14 and 10%). Faces of nearly the same energy can have very different barriers, and the search can miss a lower one. Between HfO₂, Hf₀.₅Zr₀.₅O₂ and ZrO₂ on one electrode, beyond the usual shift between those films, 30% of the barriers differed by over 0.25 eV (14% of their mean), and the worst by 2.5 eV, which can reverse the change on switching. So such a difference may come from the face that was found, and not from the film or electrode."], "members": [{"member": "HfO₂", "note": "Its cell has 45 Å², with an electrode strained by up to 2%.", "r²SCAN+rVV10": 1.14, "PBEsol": 0.98, "LDA": 0.9, "RPBE": 0.96}, {"member": "Hf₀.₅Zr₀.₅O₂", "note": "Its cell has 45 Å², with an electrode strained by up to 3%.", "r²SCAN+rVV10": 0.89, "PBEsol": 0.77, "LDA": 0.78, "RPBE": 0.79, "TASK": 0.95}, {"member": "ZrO₂", "note": "Its cell has 46 Å², with an electrode strained by up to 3%.", "r²SCAN+rVV10": 0.95, "PBEsol": 0.83, "LDA": 0.83, "RPBE": 0.83, "TASK": 1.02}], "agreement": {"margin": 0.3, "all methods": {"on_each_member's_sign": {"agree": 3, "disagree": 0}, "on_each_pair's_order": {"agree": 0, "disagree": 0, "too_close_to_tell": 3}}, "PBEsol against r²SCAN+rVV10": {"on_each_member's_sign": {"agree": 3, "disagree": 0}, "on_each_pair's_order": {"agree": 0, "disagree": 0, "too_close_to_tell": 3}, "mean_difference": -0.133, "mean_absolute_difference_as_percent_of_the_mean_size": 13.4, "mean_absolute_difference_in_changes_between_members_as_percent_of_their_mean_size": null}, "LDA against r²SCAN+rVV10": {"on_each_member's_sign": {"agree": 3, "disagree": 0}, "on_each_pair's_order": {"agree": 0, "disagree": 0, "too_close_to_tell": 3}, "mean_difference": -0.157, "mean_absolute_difference_as_percent_of_the_mean_size": 15.8, "mean_absolute_difference_in_changes_between_members_as_percent_of_their_mean_size": null}, "RPBE against r²SCAN+rVV10": {"on_each_member's_sign": {"agree": 3, "disagree": 0}, "on_each_pair's_order": {"agree": 0, "disagree": 0, "too_close_to_tell": 3}, "mean_difference": -0.133, "mean_absolute_difference_as_percent_of_the_mean_size": 13.4, "mean_absolute_difference_in_changes_between_members_as_percent_of_their_mean_size": null}, "TASK against r²SCAN+rVV10": {"on_each_member's_sign": {"agree": 2, "disagree": 0}, "on_each_pair's_order": {"agree": 0, "disagree": 0, "too_close_to_tell": 1}, "mean_difference": 0.065, "mean_absolute_difference_as_percent_of_the_mean_size": 7.1, "mean_absolute_difference_in_changes_between_members_as_percent_of_their_mean_size": null}}}]}